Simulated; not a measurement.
{"formula": "In(OH)3", "space_group": "R-3", "property": "an insulator's gap by self-consistent GW, the same whatever the starting functional", "method": {"name": "QSGW, starting from the crystal as relaxed in r²SCAN", "program": "VASP 6.6.1; our DFT code", "as_run": ["QSGW, by VASP on top of our DFT code's G₀W₀, on the structure that r²SCAN relaxed in our DFT code, without spin–orbit coupling or phonons. Starting from HSE06, the levels and orbitals are iterated in both G and the screening."], "by_quantity": ["band gap, least direct gap: QSGW"], "in_general": "Quasiparticle self-consistent GW iterates the levels and orbitals until they reproduce themselves, so it doesn't depend on the starting functional. Its screening lacks the attraction between electrons and holes and is too weak, so its gaps were 0.55 eV wider than measured ones on average over 154 crystals (Großmann and colleagues, 2025). Spin–orbit coupling and phonons, which both narrow gaps, are left out. Our DFT code calculates the first step and VASP the further cycles. Our own scripts extrapolate the first step in plane waves and k-points, add the cycles' change, corrected for their coarse mesh, and interpolate onto denser bands.", "caveats": ["The real crystal is cubic, with each H in one of two places at random. This is an ordered model of it."]}, "notes": ["QSGW, by VASP on top of our DFT code's G₀W₀, on the structure that r²SCAN relaxed in our DFT code, without spin–orbit coupling or phonons. Starting from HSE06, the levels and orbitals are iterated in both G and the screening."], "values": {"band_gap_by_QSGW_in_eV": 7.17, "least_direct_gap_by_QSGW_in_eV": 7.31}, "structure": {"cell": {"a": 11.324, "c": 6.859}, "sites": [["In", "3a", 0, 0, 0], ["In", "9e", 0.5, 0, 0], ["O", "18f", 0.0074, 0.1629, 0.1759], ["O", "18f", 0.0528, 0.2732, 0.6037], ["H", "18f", 0.0235, 0.5992, 0.6505], ["H", "18f", 0.0734, 0.8807, 0.7382]], "relaxed_in": "r²SCAN", "starting_structure": "a calculated one from the Materials Project"}, "notes_on_the_results": {"notes": ["Band gap by QSGW: 7.17 eV, indirect, from the zone-boundary point k = (0, 1, 0.5) to Γ. The least direct gap is 7.31 eV, at Γ. Here k is in the reciprocal axes of the conventional cell.", "Between the two edge states HSE06 gives a gap of 4.63 eV, one step of GW from it gives 6.13 and QSGW gives 7.17.", "Spin–orbit coupling changes r²SCAN's gap by under 0.02 eV, which isn't included."], "on_the_method": {"caveats": ["The numerical error is about ±0.12 eV, its largest part from the first step's extrapolations."], "uncertainty_of_the_calculation": {"band gap": "0.12 eV"}}}, "run_times": {"this_calculation": ["Our DFT code, G₀W₀@HSE06 quasiparticle energies with their ground state (28 atoms, 2×2×2 k-mesh, 645 bands, 100 eV screening cutoff): 40 s on 4 vCPUs (AMD EPYC).", "Our DFT code, G₀W₀@HSE06 quasiparticle energies with their ground state (28 atoms, 32 k-points, 645 bands, 100 eV screening cutoff): 35 s on 16 vCPUs (AMD EPYC).", "Our DFT code, G₀W₀@r²SCAN quasiparticle energies with their ground state, 3 runs (28 atoms, 2 k-points): from 12 s (645 bands, 100 eV screening cutoff) to 27 s (1,306 bands, 165 eV screening cutoff) on 4 vCPUs (AMD EPYC), summing to 54 s.", "Our DFT code, G₀W₀@r²SCAN quasiparticle energies with their ground state (28 atoms, 2 k-points, 2,501 bands, 260 eV screening cutoff): 42 s on 16 vCPUs (Intel Xeon).", "Our DFT code, r²SCAN single point with band energies (28 atoms, 32 k-points, bands at 6 k-points): 7 s on 4 vCPUs (AMD EPYC).", "Our DFT code, r²SCAN+SOC single point with band energies (28 atoms, 32 k-points, with a search for the band edges over many further k-points): 9 s on 16 vCPUs (AMD EPYC)."]}}